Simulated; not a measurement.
{"formula": "AlPS4", "space_group": "I222", "property": "Seebeck coefficient against doping and temperature", "of": {"carriers": "holes"}, "method": {"name": "Boltzmann equation at a constant relaxation time, on r²SCAN's bands with spin–orbit coupling and without rVV10", "program": "The DFT code and BoltzTraP2 26.3.1", "known_error": "In our only tests with gaps over 1 eV in r²SCAN, on three oxides and TiCoSb, whose gaps reach 2.2 eV, it fell short of all 14 measured coefficients, typically by a third."}, "notes": ["BoltzTraP2 interpolated the bands from 192 k-points that symmetry leaves distinct, and misses further points near the edges by about 1 meV.", "Each mass is that of one parabolic band with as many holes and the same conductivity or Seebeck coefficient.", "The values without an axis are for grains of all orientations side by side.", "While one sign of carrier conducts, the coefficient depends on how the relaxation time changes with energy, and not on its length. The second set of values has scattering in proportion to the density of states, which in doped crystals missed measurements by more, nearly always falling short, and sometimes had the wrong sign.", "The highest power factor is sought among the dopings of 10¹⁷ to 10²¹ per cm³ that give the coefficient the carriers' own sign, and leave the Fermi level within 0.5 eV of the gap.", "Doping only moves the Fermi level in the static crystal's bands, which is crude at 10²¹ per cm³. Phonon drag and polarons are left out, and whether the crystal can be so doped or so heated isn't calculated.", "The remaining notes are on the crystal's structure and ground state.", "The gap in r²SCAN+rVV10 is typically 20 to 30% too narrow, by our tests."], "values": {"net_doping_per_cm3": [1e+18, 1e+19, 1e+20, 1e+21], "seebeck_coefficient_microvolt_per_K": {"300 K": [641, 444, 251, 91], "600 K": [728, 529, 332, 146], "900 K": [766, 568, 370, 175]}, "seebeck_coefficient_with_scattering_by_density_of_states_microvolt_per_K": {"300 K": [575, 378, 192, 66], "600 K": [680, 481, 287, 116], "900 K": [730, 532, 335, 148]}, "seebeck_coefficient_by_axis_microvolt_per_K": {"a": {"300 K": [651, 453, 261, 96], "600 K": [734, 535, 338, 147], "900 K": [767, 568, 370, 172]}, "b": {"300 K": [644, 446, 253, 90], "600 K": [728, 530, 333, 145], "900 K": [768, 569, 372, 177]}, "c": {"300 K": [612, 414, 221, 70], "600 K": [706, 508, 312, 141], "900 K": [761, 563, 366, 180]}}, "conductivity_over_relaxation_time_1e18_per_ohm_m_s": {"300 K": [0.014, 0.14, 1.4, 12], "600 K": [0.012, 0.12, 1.2, 11], "900 K": [0.011, 0.11, 1.1, 9.8]}, "conductivity_over_relaxation_time_by_axis_1e18_per_ohm_m_s": {"a": {"300 K": [0.016, 0.16, 1.6, 15], "600 K": [0.015, 0.15, 1.5, 14], "900 K": [0.014, 0.14, 1.4, 13]}, "b": {"300 K": [0.018, 0.18, 1.8, 16], "600 K": [0.016, 0.16, 1.6, 15], "900 K": [0.014, 0.14, 1.4, 13]}, "c": {"300 K": [0.0069, 0.068, 0.64, 4.0], "600 K": [0.0047, 0.047, 0.46, 3.7], "900 K": [0.0039, 0.039, 0.39, 3.5]}}, "fermi_level_below_the_valence_band_top_eV": {"300 K": [-0.13, -0.07, 0.0, 0.1], "600 K": [-0.31, -0.19, -0.07, 0.08], "900 K": [-0.52, -0.34, -0.16, 0.05]}, "conductivity_mass_in_electron_masses": {"300 K": [2.0, 2.0, 2.1, 2.4], "600 K": [2.3, 2.3, 2.4, 2.6], "900 K": [2.6, 2.6, 2.7, 2.9]}, "seebeck_mass_in_electron_masses": {"300 K": [3.1, 3.1, 3.2, 3.2], "600 K": [3.1, 3.1, 3.1, 2.9], "900 K": [2.8, 2.8, 2.7, 2.6]}, "highest_power_factor_over_relaxation_time_1e10_W_per_m_K2_s": {"300 K": 11, "600 K": 24, "900 K": 30}, "doping_at_that_power_factor_per_cm3": {"300 K": 4e+20, "600 K": 8e+20, "900 K": 1e+21}, "seebeck_coefficient_at_that_power_factor_microvolt_per_K": {"300 K": 143, "600 K": 166, "900 K": 178}, "gap_of_these_bands_eV": 2.78}, "structure": {"cell": {"a": 5.652, "b": 5.681, "c": 9.124}, "sites": [["Al", "2a", 0, 0, 0], ["P", "2b", 0.5, 0, 0], ["S", "8k", 0.2233, 0.2941, 0.3765]], "relaxed_in": "r²SCAN+rVV10", "starting_structure": "a calculated one from the Materials Project"}, "ground_state": {"method": "r²SCAN+rVV10", "program": "dft", "energy_above_hull_meV_per_atom": 10, "magnetic_order": "none"}, "notes_on_the_results": {"notes": ["The bands have a gap of 2.78 eV, against a gap of 2.78 eV without spin–orbit coupling.", "Within 0.3 eV of their top, the valence bands have maxima at a point near k = (0, 0.6, 0) (2 valleys). Here k is in the reciprocal axes of the conventional cell. Valleys with a barrier of under 15 meV between them count as one.", "The remaining notes are on the crystal's structure and ground state.", "The crystal lies 10 meV per atom above another structure of this formula, one built by analogy with a form of GaPS₄, in space group P2_1/c."]}, "run_times": {"this_property": ["r²SCAN single point, 2 runs (6 atoms): 5 s (72 k-points) and 7 s (245 k-points) on 4 vCPUs (AMD EPYC).", "r²SCAN single point with band energies, 3 runs (6 atoms, 72 k-points): from 6 s (bands at 20 k-points) to 8 s (bands at 74 k-points) on 4 vCPUs (AMD EPYC), summing to 20 s.", "r²SCAN+SOC single point with band energies, 3 runs (6 atoms, 72 k-points): from 5 s (bands at 31 k-points) to 13 s (bands at 153 k-points) on 16 vCPUs (AMD EPYC), summing to 25 s.", "BoltzTraP2, band interpolation and Boltzmann transport (6 atoms, 12 bands, 192 irreducible k-points): 5 s on 4 vCPUs (AMD EPYC).", "BoltzTraP2, band interpolation and search for valleys (6 atoms, 12 bands, 192 irreducible k-points): 2 s on 4 vCPUs (AMD EPYC).", "Together these used 9.3 vCPU-minutes."]}}